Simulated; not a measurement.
{"formula": "Mg2(OH)3Cl", "space_group": "Pnma", "property": "spin–orbit splittings at the band edges", "method": {"name": "r²SCAN with spin–orbit coupling", "program": "dft", "known_error": "In our tests on 11 semiconductors with no atom heavier than tellurium, r²SCAN's split-off energies were typically 5% under the measured ones (in Carrier and Wei, arXiv:cond-mat/0403409), while its gaps are usually too narrow, and its spin splittings have had only one test against measurement (Sakano et al., arXiv:1205.3005)."}, "notes": ["The bands, and so the gap, were made self-consistent with spin–orbit coupling, with no atom moved.", "The crystal has an inversion, which with time reversal keeps every level twofold, so no band's spins are split.", "The remaining notes are on the crystal's structure and ground state.", "The gap in r²SCAN is typically 20 to 30% too narrow, by our tests."], "structure": {"cell": {"a": 6.229, "b": 6.881, "c": 9.184}, "sites": [["Mg", "4a", 0, 0, 0], ["Mg", "4c", 0.2027, 0.25, 0.2433], ["O", "4c", 0.1793, 0.25, 0.0182], ["O", "8d", 0.0498, 0.5561, 0.7833], ["H", "4c", 0.3161, 0.25, 0.9694], ["H", "8d", 0.066, 0.0553, 0.7208], ["Cl", "4c", 0.1864, 0.25, 0.5361]], "relaxed_in": "r²SCAN", "starting_structure": "a guess, made by putting other elements into another crystal's structure, and relaxing or resizing it with learned potentials"}, "values": {"r²SCAN_gap_without_the_coupling_eV": 5.8, "r²SCAN_gap_with_the_coupling_eV": 5.8, "valence_top_at": "Γ", "conduction_bottom_at": "Γ", "valence_spin_splitting_meV": 0, "valence_spin_splitting_coefficient_α_eV_Å": 0, "conduction_spin_splitting_meV": 0, "conduction_spin_splitting_coefficient_α_eV_Å": 0}, "ground_state": {"method": "r²SCAN", "program": "dft", "energy_above_hull_meV_per_atom": 0, "magnetic_order": "none"}, "notes_on_the_results": {"notes": ["Without the coupling, neither edge is a threefold level that lies clear of the other bands, so no split-off energy is given."]}, "run_times": {"this_property": ["r²SCAN+SOC single point with band energies (36 atoms, 24 k-points, with a search for the band edges over many further k-points): 24 s on 16 vCPUs (Intel Xeon)."]}}